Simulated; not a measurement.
{"formula": "PtO2", "space_group": "Pnnm", "property": "phonon spectrum", "method": {"name": "harmonic phonons by finite displacements in r²SCAN", "program": "The DFT code for the forces and phonopy 4.13 for the interpolation, with our own scripts for the force constants and sums", "known_error": "In our tests of r²SCAN on insulators without moments, the highest optical frequency at Γ, without any longitudinal shift, was typically 1.3% from the measured one (91 crystals) and the entropy at 298 K 1.2% (62), with nine in ten within about 6 and 4%, but one soft polar mode was 30% too low."}, "notes": ["The force constants are from frozen waves at 9 distinct wavevectors, on a superlattice that is at least 10 Å across.", "The LO–TO splitting is from Born charges and ε∞ found by perturbation theory with r²SCAN.", "The optical frequencies at Γ are without the shift of the longitudinal modes.", "The sums over the modes are given whether or not the crystal survives to each temperature, and leave out anharmonicity and thermal expansion.", "An instability between the calculated wavevectors could be missed, as could a weak one to a uniform strain.", "The Debye temperature is that of a Debye spectrum with the same mean frequency, and can lie far from the usual one, which rests on the sound waves.", "The dispersion's lines are in the reciprocal axes of the conventional cell, and run from Γ up to the wave that doubles the primitive cell. A point with * is interpolated, which is least sure for the lowest branches, and can make a real mode imaginary. At ζ = 0 the longitudinal modes have their shift for that direction.", "Wavevectors q are in the reciprocal axes of the conventional cell.", "The values leave out spin–orbit coupling.", "The remaining notes are on the crystal's structure and ground state.", "The measured crystal that matches it was made under high pressure, and may be only metastable at normal pressure."], "caution": "The crystal's structure or ground state is in some doubt; see the notes after the results.", "structure": {"cell": {"a": 4.53, "b": 4.51, "c": 3.147}, "sites": [["Pt", "2a", 0, 0, 0], ["O", "4g", 0.2621, 0.3578, 0]], "relaxed_in": "r²SCAN", "starting_structure": "a measured one from the Crystallography Open Database"}, "values": {"has_imaginary_modes": false, "highest_frequency_cm-1": 736, "optical_frequencies_at_gamma_cm-1": [177, 216, 220, 255, 358, 378, 378, 571, 587, 663, 676, 688, 702, 709, 712], "highest_longitudinal_frequency_at_gamma_cm-1": 731, "frequencies_at_zone_boundary_cm-1": {"q = (1/2, 1/2, 0)": [105, 105, 121, 121, 208, 208, 259, 259, 412, 412, 586, 586, 664, 664, 703, 703, 704, 704], "q = (1/2, 0, 0)": [113, 113, 137, 137, 170, 170, 298, 298, 399, 399, 601, 601, 621, 621, 688, 688, 720, 720], "q = (0, 1/2, 0)": [122, 122, 139, 139, 165, 165, 340, 340, 376, 376, 607, 607, 617, 617, 690, 690, 715, 715], "q = (0, 0, 1/2)": [171, 171, 185, 185, 269, 269, 293, 293, 384, 384, 562, 562, 627, 627, 648, 648, 734, 734], "q = (1/2, 1/2, 1/2)": [172, 172, 182, 182, 261, 261, 340, 340, 350, 350, 572, 572, 632, 632, 644, 644, 729, 729], "q = (0, 1/2, 1/2)": [172, 172, 184, 184, 253, 253, 272, 272, 403, 403, 611, 611, 630, 630, 649, 649, 714, 714], "q = (1/2, 0, 1/2)": [176, 176, 190, 190, 265, 265, 317, 317, 366, 366, 606, 606, 635, 635, 648, 648, 711, 711]}, "dispersion_cm-1": {"(ζ, 0, 0)": {"ζ = 0": [0, 0, 0, 177, 216, 224, 255, 358, 378, 379, 571, 587, 663, 676, 688, 702, 712, 731], "ζ = 1/8*": [18, 37, 47, 174, 213, 214, 263, 347, 382, 386, 573, 589, 659, 670, 688, 701, 712, 730], "ζ = 1/4*": [44, 73, 93, 163, 192, 208, 275, 328, 387, 395, 578, 593, 646, 654, 687, 697, 714, 728], "ζ = 3/8*": [78, 107, 133, 143, 167, 194, 287, 311, 394, 400, 588, 599, 631, 633, 686, 692, 716, 724], "ζ = 1/2": [113, 113, 137, 137, 170, 170, 298, 298, 399, 399, 601, 601, 621, 621, 688, 688, 720, 720]}, "(0, ζ, 0)": {"ζ = 0": [0, 0, 0, 177, 218, 220, 255, 360, 378, 378, 571, 587, 663, 676, 702, 709, 712, 712], "ζ = 1/8*": [29, 39, 46, 174, 207, 217, 267, 362, 375, 380, 573, 588, 659, 671, 699, 702, 714, 717], "ζ = 1/4*": [59, 77, 90, 165, 189, 207, 291, 365, 369, 380, 579, 590, 646, 657, 694, 695, 716, 718], "ζ = 3/8*": [91, 110, 129, 147, 167, 190, 317, 358, 371, 379, 591, 599, 628, 637, 691, 691, 715, 717], "ζ = 1/2": [122, 122, 139, 139, 165, 165, 340, 340, 376, 376, 607, 607, 617, 617, 690, 690, 715, 715]}, "(0, 0, ζ)": {"ζ = 0": [0, 0, 0, 177, 216, 220, 255, 358, 378, 378, 571, 587, 663, 688, 702, 704, 709, 712], "ζ = 1/8*": [36, 46, 89, 192, 214, 219, 274, 350, 368, 383, 570, 586, 661, 676, 689, 696, 714, 717], "ζ = 1/4*": [84, 93, 170, 210, 217, 228, 316, 328, 341, 391, 565, 575, 651, 657, 670, 677, 720, 727], "ζ = 3/8*": [134, 138, 203, 206, 235, 263, 302, 310, 356, 393, 562, 564, 631, 644, 650, 661, 727, 734], "ζ = 1/2": [171, 171, 185, 185, 269, 269, 293, 293, 384, 384, 562, 562, 627, 627, 648, 648, 734, 734]}}, "density_of_states": {"bin_width_cm-1": 40, "percent_of_modes": [0, 1, 4, 7, 12, 5, 5, 7, 4, 9, 1, 0, 0, 0, 9, 9, 11, 13, 3]}, "mean_frequency_cm-1": 425, "mean_frequency_by_element_cm-1": {"Pt": 206, "O": 534}, "debye_temperature_of_the_mean_frequency_K": 815, "widest_gap_cm-1": 150, "branch_groups": [{"branches": 10, "range_cm-1": [0, 412], "kinetic_energy_percent": {"Pt": 57, "O": 43}}, {"branches": 8, "range_cm-1": [562, 736], "kinetic_energy_percent": {"O": 96}}], "zero_point_energy_meV_per_atom": 79.0, "vibrational_free_energy_meV_per_atom": {"50 K": 79, "100 K": 78, "200 K": 71, "298 K": 58, "600 K": -16, "1000 K": -168}, "vibrational_entropy_J_per_K_mol_atoms": {"50 K": 0.7, "100 K": 3.4, "200 K": 9.9, "298 K": 16.0, "600 K": 30.2, "1000 K": 42.1}, "isochoric_heat_capacity_J_per_K_mol_atoms": {"50 K": 1.9, "100 K": 6.2, "200 K": 13.0, "298 K": 17.4, "600 K": 22.5, "1000 K": 24.0}, "isochoric_specific_heat_at_298_K_J_per_g_K": 0.23, "mean_on_site_force_constant_N_per_m": {"Pt": 648, "O": 297}, "rms_displacement_along_one_axis_at_298_K_Å": {"Pt": 0.045, "O": 0.065}, "rms_displacement_along_one_axis_at_0_K_Å": {"Pt": 0.023, "O": 0.049}, "rms_displacement_by_axis_at_298_K_Å": {"Pt": {"a": 0.046, "b": 0.046, "c": 0.042}, "O": {"a": 0.069, "b": 0.069, "c": 0.057}}}, "measured": ["Measured on PtO2 (α, P-3m1): highest zone-centre phonon 560 cm⁻¹ (Eg, highest of Raman-active modes only, Raman scattering)."], "ground_state": {"method": "r²SCAN", "program": "dft", "energy_above_hull_meV_per_atom": 0, "magnetic_order": "none"}, "notes_on_the_results": {"notes": ["The zone's boundary is listed only where a wave doubles the cell. The softest mode there has 92% of its kinetic energy on Pt. Pt moves furthest.", "The remaining notes are on the crystal's structure and ground state.", "In our tests on compounds of Rh, Ir, Pd, Pt or Au with oxygen or a halogen, so narrow a gap in r²SCAN was typically 45 to 65% narrower than HSE06's, which may itself be too wide."]}, "run_times": {"this_property": ["r²SCAN single point (6 atoms, 1,024 k-points): 9 s on 4 vCPUs (AMD EPYC).", "r²SCAN single point, 39 runs: from 7 s (6 atoms, 1,024 k-points) to 53 s (24 atoms, 256 k-points) on 16 vCPUs (AMD EPYC), summing to 14 min.", "r²SCAN DFPT permittivity and Born charges with their ground state (6 atoms, 350 k-points, further k-points of its own for the field's response): 16 s on 16 vCPUs (AMD EPYC).", "phonopy, phonon spectrum and thermal properties from given force constants (6 atoms): 2 s on 4 vCPUs (Intel Xeon).", "phonopy, phonon density of states from given force constants (6 atoms): 2 s on 4 vCPUs (Intel Xeon).", "phonopy, phonon dispersion from given force constants (6 atoms): 1 s on 4 vCPUs (Intel Xeon).", "Together these used 3.9 vCPU-hours."]}}